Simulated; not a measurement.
{"property": "core-level binding energies and their shifts (XPS)", "surface": "bare Pd(111)", "species": "Mo(CO)6 (hexacarbonylmolybdenum), after a reaction on the surface. It is split into C5MoO5 (bonded to the surface's Pd) and CO (bonded to the surface's Pd). Within the adsorbate 2 Mo–C bonds opened and 1 Mo–O bond formed.", "structure_from": "r²SCAN+rVV10 in our DFT code relaxed it, after a search with a learned potential. That search was for the whole adsorbate and met this product on the way, so other products may lie lower, and the barrier to it wasn't calculated. In that functional it lies at -4.62 eV from the clean slab and the free adsorbate.", "series": ["Core levels of the products of the adsorption of compounds of Mo on bare Pd(111), changing the ligands", "Core levels of the products of the adsorption of Mo(CO)6 on the close-packed faces of bare metals, changing the metal"], "slab": "The slab was cut from the bulk crystal, with 4 atomic layers. The lowest 2 are held at the bulk's places. Here its cell has 64 Pd, Mo, 6 C and 6 O in all, on 1.05 nm², which makes 0.95 of the added species per nm².", "definition": "A binding energy is the energy that takes one electron out of that atom's core shell, with the other electrons relaxed and the nuclei held, as in the main line of an X-ray photoelectron spectrum (XPS). It counts from the Fermi level. For a shift from a gas, the clean face's work function is added. A shift is this line less the other, so that a positive one is a higher binding energy. Its initial-state part is the change in the depth of the shell's Kohn–Sham level without a hole, and its final-state part is the rest, which is negative where the hole is better screened. Satellites, multiplets and vibrations are left out.", "method": "Plane-wave PAW DFT in VASP 6.6.1, in r²SCAN, RPBE and PBEsol, all on that one structure, with a cutoff of 450 eV, real-space projectors, Gaussian smearing of 0.15 eV, a shifted 3×3 mesh, and the Coulomb kernel cut off across the vacuum. The PAW files are Pd, Mo_sv, C and O. Each energy is the difference of two self-consistent total energies, with and without the hole (ΔSCF). The hole is spherical and has no spin, and the rest of the core is frozen. The runs have no spin. The electron goes to the Fermi level. Our own classical correction, for a charge and its mirror image with the calculated dipole, takes out the repulsion of the hole's periodic images. Charges are Bader's, from critic2, and count the hole's own. They're only a rough guide to a shift, since a hole makes its atom's basin swell, and the border between two atoms of one element moves easily. So a species' gain of Bader electrons overstates what the hole draws from the slab, most of all where its atom is bonded to the surface. A bond here is a distance within about 0.4 Å of the sum of two covalent radii.", "scale": "The calculation gives only differences, so each functional is made to match one measured line of each element, which no shift depends on: Mo 3d5/2 at 227.9 eV from the Fermi level in molybdenum (as given by the X-Ray Data Booklet); C 1s at 290.84 eV in CH4 gas (as given by Wang and Chong, 2025); O 1s at 539.9 eV in H2O gas (as given by Ozaki et al., 2016); Pd 3d5/2 at 335.08 eV from the Fermi level in palladium (as given by NIST Technical Note 1289).", "known_errors": "Our lab check was on faces of metals, clean and with atoms or small molecules. r²SCAN missed 19 measured shifts of the substrate's own top atoms by 0.07 eV on average, or 20% of their mean size (RPBE by 0.06 eV and PBEsol by 0.06 eV), and by 0.1 at most, and had the right sign in 15 of the 15 of 0.2 eV or more. It missed 34 binding energies by 0.20 eV on average, or 0.05% (RPBE by 0.26 eV and PBEsol by 0.27 eV), and by 0.7 at most. In a change of those from one species or surface to another it missed by 0.29 eV, or 23% of the changes' mean size. That met our own marks. It had no case like this one, with such a species on this sort of substrate, so these values' errors may be larger. A transition metal's own line in a compound is less sure: r²SCAN missed 6 measured shifts of Ti, Cr, Fe and Co between gases by 0.45 eV on average, or 18% (HSE06 by 0.30 eV). The scale of Mo is set in a metallic crystal, and carries over to other materials less well. On such scales r²SCAN's binding energies of gases were off from measurements by -0.1 to +0.1 eV for Sn, -1.2 to -0.3 eV for Ti, -1.1 to -0.3 eV for Cr, +0.3 to +0.4 eV for Fe and +0.2 to +0.9 eV for Co (at most 0.3%), and no other element was tested. A distance between such a line and another element's has that error too, and shifts between like compounds should be surer. On the molecules by which we chose the PAW files, r²SCAN's shifts differed on average from those of all-electron PySCF, whose whole core relaxes, by 0.17 eV for Mo (3%; 4 molecules; 0.04 eV in the final-state part alone), 0.05 eV for C (1%; 10 molecules; 0.03 eV in the final-state part alone), 0.03 eV for O (2%; 8 molecules; 0.05 eV in the final-state part alone) and 0.12 eV for Pd (in a shift of only 0.0; 2 molecules; 0.01 eV in the final-state part alone). In tests on Al, Cu or Ru, a line moved by 0.02 eV on average and 0.07 at most with the holes twice as far apart, at the same coverage (6 holes, in PBEsol); by 0.01 eV on average and 0.02 at most with a finer k-mesh (6 holes, in PBEsol); by 0.04 eV on average and 0.14 at most with a cutoff of 600 eV and exact projectors (6 holes, in r²SCAN). At the top of a tall species the holes' distance moved one by 0.11 eV. No thicker slab of a metal was tested. No shift of a surface species from a free molecule was checked against measurements, and such a one also has the error of the face's vacuum level. The lines are for this coverage, and include the field of the species in the other cells. In three PBEsol tests outside metals, a quarter of the coverage moved a line by 0.14 to 0.37 eV, or 14 to 27% of the species' change to the vacuum level. A line also depends on its structure: bonds 0.02 Å shorter moved one molecule's Hf 4f by 0.22 eV.", "substrate": {"about": "Its own lines are of a hole in a supercell of 64 atoms of the bulk crystal, at the slab's calculated lattice. The scales' crystals have lattices of their own, so even a pure metal's line can differ a little from the one that sets its scale.", "binding_energy_eV": {"Pd 3d5/2": {"r²SCAN": 335.09, "RPBE": 335.09, "PBEsol": 335.09}}, "clean_face's_work_function_eV": {"r²SCAN": 5.28, "RPBE": 5.08, "PBEsol": 5.4}, "work_function_with_the_species_in_r²SCAN_eV": 5.83}, "lines": [{"line": "Mo 3d5/2", "atom": "Mo1", "which_is": "Mo in C5MoO5, bonded to 4 C and O, and to 2 Pd of the surface", "atoms_like_it_with_itself": 1, "bond_lengths_ang": {"C": [2.0, 2.02, 2.09, 2.11], "O": [2.36], "surface Pd": [2.62, 2.64]}, "height_over_the_clean_face's_outermost_heavy_atom_ang": 2.1, "binding_energy_eV": {"r²SCAN": 227.65, "RPBE": 227.65, "PBEsol": 227.62}, "shifts": [{"from": "free Mo(CO)6's Mo bonded to 6 C", "eV": {"r²SCAN": -1.92, "RPBE": -1.98, "PBEsol": -1.77}, "initial-state_part_in_r²SCAN_eV": 0.87, "final-state_part_in_r²SCAN_eV": -2.79}], "in_r²SCAN": {"bader_charge_without_and_with_the_hole_e": [1.41, 1.02], "species'_gain_of_bader_electrons_with_the_hole": 1.04, "correction_for_the_hole's_images_already_included_eV": 0.0}}, {"line": "C 1s", "atom": "C2", "which_is": "C in C5MoO5, bonded to O, and to 3 Pd of the surface", "atoms_like_it_with_itself": 1, "bond_lengths_ang": {"O": [1.21], "surface Pd": [2.0, 2.02, 2.07]}, "height_over_the_clean_face's_outermost_heavy_atom_ang": 1.3, "binding_energy_eV": {"r²SCAN": 285.58, "RPBE": 285.56, "PBEsol": 285.75}, "shifts": [{"from": "free Mo(CO)6's C bonded to O and Mo", "eV": {"r²SCAN": -2.54, "RPBE": -2.43, "PBEsol": -2.26}, "initial-state_part_in_r²SCAN_eV": 0.53, "final-state_part_in_r²SCAN_eV": -3.07}], "in_r²SCAN": {"bader_charge_without_and_with_the_hole_e": [0.78, 0.03], "species'_gain_of_bader_electrons_with_the_hole": 1.23, "correction_for_the_hole's_images_already_included_eV": 0.0}}, {"line": "O 1s", "atom": "O3", "which_is": "O in C5MoO5, bonded to C and Mo", "atoms_like_it_with_itself": 1, "bond_lengths_ang": {"C": [1.21], "Mo": [2.36]}, "height_over_the_clean_face's_outermost_heavy_atom_ang": 2.5, "binding_energy_eV": {"r²SCAN": 531.1, "RPBE": 531.1, "PBEsol": 531.23}, "shifts": [{"from": "free Mo(CO)6's O bonded to C", "eV": {"r²SCAN": -3.4, "RPBE": -3.39, "PBEsol": -3.17}, "initial-state_part_in_r²SCAN_eV": -0.61, "final-state_part_in_r²SCAN_eV": -2.79}], "in_r²SCAN": {"bader_charge_without_and_with_the_hole_e": [-1.16, -0.75], "species'_gain_of_bader_electrons_with_the_hole": 0.95, "correction_for_the_hole's_images_already_included_eV": 0.0}}, {"line": "C 1s", "atom": "C4", "which_is": "C in C5MoO5, bonded to O and Mo, and to Pd of the surface", "atoms_like_it_with_itself": 3, "bond_lengths_ang": {"O": [1.17], "Mo": [2.0], "surface Pd": [2.23]}, "height_over_the_clean_face's_outermost_heavy_atom_ang": 2.2, "binding_energy_eV": {"r²SCAN": 285.34, "RPBE": 285.24, "PBEsol": 285.43}, "shifts": [{"from": "free Mo(CO)6's C bonded to O and Mo", "eV": {"r²SCAN": -2.77, "RPBE": -2.74, "PBEsol": -2.57}, "initial-state_part_in_r²SCAN_eV": -0.08, "final-state_part_in_r²SCAN_eV": -2.69}], "in_r²SCAN": {"bader_charge_without_and_with_the_hole_e": [0.78, 0.11], "species'_gain_of_bader_electrons_with_the_hole": 0.95, "correction_for_the_hole's_images_already_included_eV": 0.0}}, {"line": "O 1s", "atom": "O5", "which_is": "O in CO, bonded to C", "atoms_like_it_with_itself": 1, "bond_lengths_ang": {"C": [1.17]}, "height_over_the_clean_face's_outermost_heavy_atom_ang": 2.6, "binding_energy_eV": {"r²SCAN": 530.75, "RPBE": 530.76, "PBEsol": 530.83}, "shifts": [{"from": "free Mo(CO)6's O bonded to C", "eV": {"r²SCAN": -3.76, "RPBE": -3.73, "PBEsol": -3.56}, "initial-state_part_in_r²SCAN_eV": -1.01, "final-state_part_in_r²SCAN_eV": -2.75}], "in_r²SCAN": {"bader_charge_without_and_with_the_hole_e": [-1.1, -0.71], "species'_gain_of_bader_electrons_with_the_hole": 0.91, "correction_for_the_hole's_images_already_included_eV": 0.0}}, {"line": "C 1s", "atom": "C6", "which_is": "C in C5MoO5, bonded to O and Mo", "atoms_like_it_with_itself": 1, "bond_lengths_ang": {"O": [1.14], "Mo": [2.02]}, "height_over_the_clean_face's_outermost_heavy_atom_ang": 4.1, "doubt": "The hole draws much of an electron from the slab, although it lies over 4 Å above the surface. That state may be weak in a spectrum, whose main line would then lie higher.", "binding_energy_eV": {"r²SCAN": 285.57, "RPBE": 285.4, "PBEsol": 285.6}, "shifts": [{"from": "free Mo(CO)6's C bonded to O and Mo", "eV": {"r²SCAN": -2.55, "RPBE": -2.58, "PBEsol": -2.4}, "initial-state_part_in_r²SCAN_eV": 0.14, "final-state_part_in_r²SCAN_eV": -2.69}], "in_r²SCAN": {"bader_charge_without_and_with_the_hole_e": [0.96, 0.31], "species'_gain_of_bader_electrons_with_the_hole": 0.94, "correction_for_the_hole's_images_already_included_eV": 0.0}}, {"line": "C 1s", "atom": "C7", "which_is": "C in CO, bonded to O, and to 3 Pd of the surface", "atoms_like_it_with_itself": 1, "bond_lengths_ang": {"O": [1.17], "surface Pd": [2.01, 2.02, 2.19]}, "height_over_the_clean_face's_outermost_heavy_atom_ang": 1.4, "binding_energy_eV": {"r²SCAN": 285.6, "RPBE": 285.55, "PBEsol": 285.75}, "shifts": [{"from": "free Mo(CO)6's C bonded to O and Mo", "eV": {"r²SCAN": -2.52, "RPBE": -2.43, "PBEsol": -2.26}, "initial-state_part_in_r²SCAN_eV": 0.16, "final-state_part_in_r²SCAN_eV": -2.68}], "in_r²SCAN": {"bader_charge_without_and_with_the_hole_e": [0.9, 0.19], "species'_gain_of_bader_electrons_with_the_hole": 1.16, "correction_for_the_hole's_images_already_included_eV": 0.0}}, {"line": "O 1s", "atom": "O8", "which_is": "O in C5MoO5, bonded to C", "atoms_like_it_with_itself": 3, "bond_lengths_ang": {"C": [1.16]}, "height_over_the_clean_face's_outermost_heavy_atom_ang": 2.9, "binding_energy_eV": {"r²SCAN": 531.27, "RPBE": 531.25, "PBEsol": 531.31}, "shifts": [{"from": "free Mo(CO)6's O bonded to C", "eV": {"r²SCAN": -3.23, "RPBE": -3.24, "PBEsol": -3.09}, "initial-state_part_in_r²SCAN_eV": -0.61, "final-state_part_in_r²SCAN_eV": -2.62}], "in_r²SCAN": {"bader_charge_without_and_with_the_hole_e": [-1.12, -0.73], "species'_gain_of_bader_electrons_with_the_hole": 0.84, "range_of_the_like_atoms'_initial-state_shifts_from_this_one_eV": [-0.2, 0.14], "correction_for_the_hole's_images_already_included_eV": -0.01}}, {"line": "O 1s", "atom": "O9", "which_is": "O in C5MoO5, bonded to C", "atoms_like_it_with_itself": 1, "bond_lengths_ang": {"C": [1.14]}, "height_over_the_clean_face's_outermost_heavy_atom_ang": 5.2, "doubt": "The hole draws much of an electron from the slab, although it lies over 4 Å above the surface. That state may be weak in a spectrum, whose main line would then lie higher.", "binding_energy_eV": {"r²SCAN": 532.2, "RPBE": 532.14, "PBEsol": 532.21}, "shifts": [{"from": "free Mo(CO)6's O bonded to C", "eV": {"r²SCAN": -2.31, "RPBE": -2.35, "PBEsol": -2.19}, "initial-state_part_in_r²SCAN_eV": 0.07, "final-state_part_in_r²SCAN_eV": -2.38}], "in_r²SCAN": {"bader_charge_without_and_with_the_hole_e": [-1.1, -0.71], "species'_gain_of_bader_electrons_with_the_hole": 0.91, "correction_for_the_hole's_images_already_included_eV": -0.03}}, {"line": "Pd 3d5/2", "atom": "Pd10", "which_is": "surface Pd bonded to 9 Pd, and to C and Mo of the species", "atoms_like_it_with_itself": 2, "bond_lengths_ang": {"Pd": "2.71 to 2.91", "species C": [2.23], "species Mo": [2.64]}, "height_over_the_clean_face's_outermost_heavy_atom_ang": 0.0, "binding_energy_eV": {"r²SCAN": 335.63, "RPBE": 335.57, "PBEsol": 335.55}, "shifts": [{"from": "the substrate's own line", "eV": {"r²SCAN": 0.54, "RPBE": 0.48, "PBEsol": 0.46}, "initial-state_part_in_r²SCAN_eV": 0.34, "final-state_part_in_r²SCAN_eV": 0.2}], "in_r²SCAN": {"bader_charge_without_and_with_the_hole_e": [-0.04, 0.14], "range_of_the_like_atoms'_initial-state_shifts_from_this_one_eV": [0.0, 0.07], "correction_for_the_hole's_images_already_included_eV": 0.0}}, {"line": "Pd 3d5/2", "atom": "Pd11", "which_is": "surface Pd bonded to 9 Pd, and to 2 C of the species", "atoms_like_it_with_itself": 1, "bond_lengths_ang": {"Pd": "2.75 to 3.08", "species C": [2.19, 2.28]}, "height_over_the_clean_face's_outermost_heavy_atom_ang": 0.4, "binding_energy_eV": {"r²SCAN": 335.66, "RPBE": 335.6, "PBEsol": 335.57}, "shifts": [{"from": "the substrate's own line", "eV": {"r²SCAN": 0.58, "RPBE": 0.51, "PBEsol": 0.49}, "initial-state_part_in_r²SCAN_eV": 0.05, "final-state_part_in_r²SCAN_eV": 0.53}], "in_r²SCAN": {"bader_charge_without_and_with_the_hole_e": [0.1, 0.29], "correction_for_the_hole's_images_already_included_eV": 0.0}}, {"line": "Pd 3d5/2", "atom": "Pd12", "which_is": "surface Pd bonded to 9 Pd, and to C of the species", "atoms_like_it_with_itself": 5, "bond_lengths_ang": {"Pd": "2.74 to 2.90", "species C": [2.12]}, "height_over_the_clean_face's_outermost_heavy_atom_ang": 0.2, "binding_energy_eV": {"r²SCAN": 335.63, "RPBE": 335.57, "PBEsol": 335.55}, "shifts": [{"from": "the substrate's own line", "eV": {"r²SCAN": 0.54, "RPBE": 0.49, "PBEsol": 0.46}, "initial-state_part_in_r²SCAN_eV": 0.1, "final-state_part_in_r²SCAN_eV": 0.44}], "in_r²SCAN": {"bader_charge_without_and_with_the_hole_e": [-0.01, 0.19], "range_of_the_like_atoms'_initial-state_shifts_from_this_one_eV": [-0.08, 0.1], "correction_for_the_hole's_images_already_included_eV": 0.0}}], "agreement_of_the_functionals": {"shifts_whose_sign_they_agree_on": 12, "shifts_whose_sign_they_disagree_on": 0, "their_mean_span": "0.18 eV, or 8% of the shifts' mean size"}, "clean_face's_top_atoms'_binding_energies_in_r²SCAN_eV": ["Pd bonded to 9 Pd, 0.0 Å deep: 334.83", "Pd bonded to 12 Pd, 2.2 Å deep: 335.02"], "structure": {"about": "In Å, with z along the outward normal. The atoms with lines are numbered, and the rest of the species and the slab's nearest atoms follow.", "cell_ang": [[11.004, 0.0, 0.0], [-5.502, 9.529, 0.0], [0.0, 0.0, 22.0]], "atoms": ["Mo1 0.00 0.00 0.00", "C2 -1.68 -2.00 -0.83", "O3 -1.49 -1.80 0.35", "C4 1.19 1.60 0.13", "O5 4.17 -0.17 0.50", "C6 0.15 0.35 1.99", "C7 4.04 -0.27 -0.66", "O8 -2.66 1.61 0.76", "O9 0.28 0.61 3.09", "Pd10 1.06 1.25 -2.07", "Pd11 2.34 -1.18 -1.69", "Pd12 -1.71 1.19 -1.94", "O 1.83 2.50 0.52", "C 1.44 -1.47 0.39", "O 1.96 -2.31 0.98", "C -1.78 1.12 0.18", "Pd -1.73 -3.63 -1.98", "Pd 5.13 -1.24 -2.03", "Pd 3.80 1.19 -2.04", "Pd -3.13 -1.23 -2.00", "Pd -0.36 -1.28 -2.25", "Pd 2.43 3.59 -2.08", "Pd -0.35 3.58 -2.11", "Pd 2.42 1.96 -4.34", "Pd -4.44 1.17 -2.11", "Pd -0.34 1.95 -4.33", "Pd -3.09 3.56 -2.10", "Pd 1.06 -3.62 -2.11", "Pd 1.07 -0.42 -4.33", "Pd -3.07 1.95 -4.32", "Pd 3.77 -3.61 -2.10", "Pd -1.73 -0.41 -4.36", "Pd 2.42 -2.77 -4.31", "Pd 3.78 -0.43 -4.31", "Pd 0.99 5.92 -2.10"]}, "run_times": ["the ground state of a slab in VASP, in PBEsol and then RPBE and then r²SCAN (77 atoms): 2,265 s on 16 vCPUs (Intel Xeon).", "a core hole of a slab in VASP, in PBEsol and then RPBE and then r²SCAN, 12 runs (77 atoms): 1,819 to 3,449 s each on 16 vCPUs (AMD EPYC, Intel Xeon)."]}